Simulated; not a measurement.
{"series": "Reductive elimination of H–Cl from MH2Cl, in the gas", "what_changes": "the central atom, M", "about": "These values are gathered from the members' own records, and the series may have further members that aren't given here. A pair of members is compared in the methods that have both. The methods disagree on it if two put it in opposite orders, each by more than any stated margin, and it's otherwise too close to tell if one is within that margin. Signs are counted likewise. A percentage is null where the mean size is within the margin. Agreement between methods doesn't show that they're right.", "quantities": [{"quantity": "the reaction's enthalpy at 298 K, in kJ/mol", "methods_and_checks": ["Single points, in Gaussian bases, on PBE0-D3(BJ) structures, with shared vibrational and spin–orbit terms. CCSD(T) is in a triple-zeta basis, with MP2's correction to quadruple zeta. A member may never have been made. The check that follows covers only the members that are marked as within it. On 16 measured enthalpies of reductive elimination (of H2, CH4, SiH4 or a halogen, mostly from groups 13 and 14), ωB97M-V is off by a mean of 11 kJ/mol (3.7%), and passes the marks that were set beforehand."], "members": [{"member": "AlH2Cl", "ωB97M-V": 270.7, "PBE0-D3(BJ)": 277.1, "r²SCAN-D4": 297.4, "ωB97M(2)": 271.7, "CCSD(T)": 271.1}, {"member": "GaH2Cl", "ωB97M-V": 177.5, "PBE0-D3(BJ)": 186.4, "r²SCAN-D4": 200.8, "ωB97M(2)": 184.1, "CCSD(T)": 175.2}, {"member": "InH2Cl", "ωB97M-V": 130.2, "PBE0-D3(BJ)": 128.6, "r²SCAN-D4": 139.2, "ωB97M(2)": 126.1, "CCSD(T)": 113.0}, {"member": "PH2Cl", "ωB97M-V": 227.6, "PBE0-D3(BJ)": 218.6, "r²SCAN-D4": 213.3, "ωB97M(2)": 218.0, "CCSD(T)": 207.8}, {"member": "AsH2Cl", "note": "In ωB97M-V, the saddle is a mixture of spins (⟨S²⟩ is 0.46, against 0.00 for a pure singlet), and its energy isn't corrected for that.", "ωB97M-V": 165.4, "PBE0-D3(BJ)": 171.3, "r²SCAN-D4": 169.0, "ωB97M(2)": 169.2, "CCSD(T)": 158.2}, {"member": "SbH2Cl", "note": "The DFT code warned of the saddle in ωB97M-V (changed spin), so that method's value is less sure. Its own record has more doubts.", "ωB97M-V": 144.8, "PBE0-D3(BJ)": 148.6, "r²SCAN-D4": 145.7, "ωB97M(2)": 146.2, "CCSD(T)": 137.5}, {"member": "BiH2Cl", "note": "BiH has a degenerate ground state, whose spin–orbit lowering (about 30 kJ/mol to first order) is treated only roughly, and may be missed in part or wholly. Every method shares that error.", "ωB97M-V": 70.5, "PBE0-D3(BJ)": 76.7, "r²SCAN-D4": 73.6, "ωB97M(2)": 69.7, "CCSD(T)": 65.0}], "agreement": {"margin": 4.0, "all methods": {"on_each_member's_sign": {"agree": 7, "disagree": 0}, "on_each_pair's_order": {"agree": 21, "disagree": 0}}, "PBE0-D3(BJ) against ωB97M-V": {"on_each_member's_sign": {"agree": 7, "disagree": 0}, "on_each_pair's_order": {"agree": 21, "disagree": 0}, "mean_difference": 2.94, "mean_absolute_difference_as_percent_of_the_mean_size": 3.5, "mean_absolute_difference_in_changes_between_members_as_percent_of_their_mean_size": 8.7}, "r²SCAN-D4 against ωB97M-V": {"on_each_member's_sign": {"agree": 7, "disagree": 0}, "on_each_pair's_order": {"agree": 21, "disagree": 0}, "mean_difference": 7.47, "mean_absolute_difference_as_percent_of_the_mean_size": 6.8, "mean_absolute_difference_in_changes_between_members_as_percent_of_their_mean_size": 21.0}, "ωB97M(2) against ωB97M-V": {"on_each_member's_sign": {"agree": 7, "disagree": 0}, "on_each_pair's_order": {"agree": 21, "disagree": 0}, "mean_difference": -0.243, "mean_absolute_difference_as_percent_of_the_mean_size": 2.3, "mean_absolute_difference_in_changes_between_members_as_percent_of_their_mean_size": 8.0}, "CCSD(T) against ωB97M-V": {"on_each_member's_sign": {"agree": 7, "disagree": 0}, "on_each_pair's_order": {"agree": 21, "disagree": 0}, "mean_difference": -8.41, "mean_absolute_difference_as_percent_of_the_mean_size": 5.0, "mean_absolute_difference_in_changes_between_members_as_percent_of_their_mean_size": 11.1}}}, {"quantity": "the saddle point's enthalpy over the separate reactants at 298 K, in kJ/mol", "methods_and_checks": ["Single points, in Gaussian bases, on PBE0-D3(BJ) structures, with shared vibrational and spin–orbit terms. CCSD(T) is in a triple-zeta basis, with MP2's correction to quadruple zeta. A member may never have been made. The check that follows covers only the members that are marked as within it. A check on 9 measured activation energies (of β-hydride elimination from alkyls of B, Al and Ga, and of the decay of SiH4, Si2H6 and GeH4) missed its marks, as only 5 gave a saddle in PBE0. With ωB97M-V added for such saddles, 9 of the same cases give one, and ωB97M-V is off by a mean of 10 kJ/mol (6.3%), and most on Si2H6, whose saddle lies under its products. Its changes between like molecules are 83% off, and too few are clear for a verdict."], "members": [{"member": "AlH2Cl", "ωB97M-V": 299.9, "PBE0-D3(BJ)": 280.5, "r²SCAN-D4": 282.6, "ωB97M(2)": 306.8, "CCSD(T)": 301.3}, {"member": "GaH2Cl", "ωB97M-V": 225.3, "PBE0-D3(BJ)": 208.4, "r²SCAN-D4": 203.7, "ωB97M(2)": 233.0, "CCSD(T)": 222.5}, {"member": "InH2Cl", "ωB97M-V": 192.9, "PBE0-D3(BJ)": 170.1, "r²SCAN-D4": 163.1, "ωB97M(2)": 193.9, "CCSD(T)": 180.7}, {"member": "PH2Cl", "note": "PBE0-D3(BJ) gave no saddle here that could be followed down to both sides, so for this barrier the structures and vibrations of the saddle and the reactants are ωB97M-V's. The saddle is a singlet, and leads to products of that spin or to their complex. Reaching the triplet product needs a change of spin, and a saddle in that spin may lie lower.", "ωB97M-V": 285.7, "PBE0-D3(BJ)": 286.8, "r²SCAN-D4": 284.5, "ωB97M(2)": 288.4, "CCSD(T)": 285.2}, {"member": "AsH2Cl", "note": "The saddle is a singlet, and leads to products of that spin or to their complex. Reaching the triplet product needs a change of spin, and a saddle in that spin may lie lower. In ωB97M-V, the saddle is a mixture of spins (⟨S²⟩ is 0.46, against 0.00 for a pure singlet), and its energy isn't corrected for that.", "ωB97M-V": 228.8, "PBE0-D3(BJ)": 221.9, "r²SCAN-D4": 215.5, "ωB97M(2)": 237.3, "CCSD(T)": 231.2}, {"member": "SbH2Cl", "note": "PBE0-D3(BJ) gave no saddle here that could be followed down to both sides, so for this barrier the structures and vibrations of the saddle and the reactants are ωB97M-V's. The saddle is a singlet, and leads to products of that spin or to their complex. Reaching the triplet product needs a change of spin, and a saddle in that spin may lie lower. The DFT code warned of the saddle in ωB97M-V (changed spin), so that method's value is less sure. The DFT code warned of the saddle in ωB97M(2) (changed spin), so that method's value is less sure. The DFT code warned of the saddle in r²SCAN-D4 (changed spin), so that method's value is less sure.", "ωB97M-V": 203.9, "PBE0-D3(BJ)": 199.5, "r²SCAN-D4": 198.2, "ωB97M(2)": 206.0, "CCSD(T)": 203.1}, {"member": "BiH2Cl", "note": "PBE0-D3(BJ) gave no saddle here that could be followed down to both sides, so for this barrier the structures and vibrations of the saddle and the reactants are ωB97M-V's. The saddle is a singlet, and leads to products of that spin or to their complex. Reaching the triplet product needs a change of spin, and a saddle in that spin may lie lower. BiH has a degenerate ground state, whose spin–orbit lowering (about 30 kJ/mol to first order) is treated only roughly, and may be missed in part or wholly. Every method shares that error.", "ωB97M-V": 143.3, "PBE0-D3(BJ)": 136.2, "r²SCAN-D4": 135.4, "ωB97M(2)": 144.3, "CCSD(T)": 141.4}], "agreement": {"margin": 4.0, "all methods": {"on_each_member's_sign": {"agree": 7, "disagree": 0}, "on_each_pair's_order": {"agree": 19, "disagree": 1, "too_close_to_tell": 1}}, "PBE0-D3(BJ) against ωB97M-V": {"on_each_member's_sign": {"agree": 7, "disagree": 0}, "on_each_pair's_order": {"agree": 19, "disagree": 1, "too_close_to_tell": 1}, "mean_difference": -10.9, "mean_absolute_difference_as_percent_of_the_mean_size": 5.0, "mean_absolute_difference_in_changes_between_members_as_percent_of_their_mean_size": 16.4}, "r²SCAN-D4 against ωB97M-V": {"on_each_member's_sign": {"agree": 7, "disagree": 0}, "on_each_pair's_order": {"agree": 19, "disagree": 0, "too_close_to_tell": 2}, "mean_difference": -13.8, "mean_absolute_difference_as_percent_of_the_mean_size": 6.1, "mean_absolute_difference_in_changes_between_members_as_percent_of_their_mean_size": 18.7}, "ωB97M(2) against ωB97M-V": {"on_each_member's_sign": {"agree": 7, "disagree": 0}, "on_each_pair's_order": {"agree": 20, "disagree": 0, "too_close_to_tell": 1}, "mean_difference": 4.27, "mean_absolute_difference_as_percent_of_the_mean_size": 1.9, "mean_absolute_difference_in_changes_between_members_as_percent_of_their_mean_size": 6.0}, "CCSD(T) against ωB97M-V": {"on_each_member's_sign": {"agree": 7, "disagree": 0}, "on_each_pair's_order": {"agree": 20, "disagree": 0, "too_close_to_tell": 1}, "mean_difference": -2.06, "mean_absolute_difference_as_percent_of_the_mean_size": 1.4, "mean_absolute_difference_in_changes_between_members_as_percent_of_their_mean_size": 7.9}}}]}